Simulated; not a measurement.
{"formula": "RbTlS4", "space_group": "P1", "property": "orbital make-up of the electronic states", "method": {"name": "r²SCAN+rVV10, with Löwdin's projections of the states", "program": "our DFT code", "known_error": "In our tests on 61 crystals, our DFT code and VASP agreed within 0.05 eV on a centre and 1 point on a share nine times in ten, but another choice of orbitals often changes a share by 10 to 60% of itself, and typically moves a centre by 0.1 eV, or by 0.3 for an early metal's d and 0.7 for a metal's p."}, "notes": ["Our DFT code projects the states on free atoms' orbitals, made orthogonal by Löwdin's method, and our own script averages over energy, so counts and shares are approximate.", "A shell's centre is the mean energy of the middle 80% of its filled states, over all its element's atoms, and its marks are the means around their 10% and 90% points. Its count includes its share of the bonds, so a formally empty shell has one too.", "Energies are from the valence-band top, and states are counted down to −17 eV. A shell may have gaps between its marks, so its centre is a mean and needn't be a level. Weight in a distant band can pull a mark far out, and the centre too.", "The shares of the highest filled and the lowest empty state are means over any states that are degenerate with them. Those within 0.3 eV can differ, since a flatter band nearby can outweigh that state.", "The rest of the states lies in shells that aren't named, such as most elements' outer s, or in no orbital, as between the atoms. Most metals' empty p shells aren't projected on, so their neighbours' counts and shares take in part of that weight.", "These states are calculated without spin–orbit coupling, which would split Rb 4p and Tl 6p.", "The remaining notes are on the crystal's structure and ground state.", "The gap in r²SCAN+rVV10 is typically 20 to 30% too narrow, by our tests.", "With spin–orbit coupling a gap in r²SCAN+rVV10 is usually too narrow, so it needn't be nearer the real one than the gap without."], "values": {"filled_shells": {"Rb 4p": {"electrons_per_atom": 6.0, "centre_eV": -10.62, "lower_mark_eV": -10.8, "upper_mark_eV": -10.4}, "Tl 6s": {"electrons_per_atom": 1.9, "centre_eV": -4.45, "lower_mark_eV": -6.4, "upper_mark_eV": -1.2}, "Tl 6p": {"electrons_per_atom": 1.0, "centre_eV": null, "lower_mark_eV": null, "upper_mark_eV": -0.3}, "S 3p": {"electrons_per_atom": 4.3, "centre_eV": -3.1, "lower_mark_eV": -8.2, "upper_mark_eV": -0.4}}, "shares_within_0.3_eV_of_the_valence_band_top_percent": {"S 3p": 83, "Tl 6p": 7, "Tl 6s": 6, "the rest": 5}, "shares_within_0.3_eV_of_the_conduction_band_bottom_percent": {"S 3p": 53, "Tl 6p": 26, "Tl 6s": 1, "the rest": 21}, "shares_of_the_highest_filled_state_percent": {"S 3p": 90, "Tl 6p": 4, "Tl 6s": 2, "the rest": 5}, "shares_of_the_lowest_empty_state_percent": {"S 3p": 52, "Tl 6p": 29, "the rest": 19}}, "structure": {"cell": {"a": 5.078, "b": 5.203, "c": 6.648, "alpha": 84.3, "beta": 82.47, "gamma": 79.26}, "sites": [["Rb", "1a", 0, 0, 0], ["Tl", "1a", 0.1638, 0.3723, 0.426], ["S", "1a", 0.4666, 0.7496, 0.6213], ["S", "1a", 0.4981, 0.4451, 0.8491], ["S", "1a", 0.5657, 0.5825, 0.1158], ["S", "1a", 0.8315, 0.8651, 0.5332]], "relaxed_in": "r²SCAN+rVV10", "starting_structure": "a calculated one from the Alexandria database"}, "ground_state": {"method": "r²SCAN+rVV10", "program": "our DFT code", "energy_above_hull_meV_per_atom": 33, "magnetic_order": "none"}, "notes_on_the_results": {"notes": ["Part of Tl 6p lies far down, among the s bands, which pull its lower mark down to −13.6 eV, and can pull its centre too, which comes out at −3.75 eV, so neither is given as a value.", "The highest energy at which Rb 4p holds most of the states is −10.49 eV, and the next band begins 0.50 eV above that."]}, "run_times": {"this_property": ["Our DFT code, r²SCAN+rVV10 single point with density of states (6 atoms, 100 k-points, 1,089-point k-mesh for the density of states): 35 s on 16 vCPUs (Intel Xeon)."]}}